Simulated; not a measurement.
{"material": "amorphous Sc₁O₀.₉₁N₀.₃₉ on SiGe", "family": "amorphous insulators on silicon, germanium and other cubic channels", "design": {"channel": "SiGe", "host": "Sc", "guest": null, "share": 0.4, "nitrogen": 0.3}, "what": "one periodic stack of amorphous Sc₁O₀.₉₁N₀.₃₉ and SiGe(001), with two interfaces", "formula": "Sc56Ge44N26O61Si44", "method": "A stack is periodic, with two abrupt interfaces on SiGe(001), and has no native oxide, interlayer, hydrogen or fixed charge. The insulator has just enough extra anions to take the electrons of the faces' cut bonds. The channel is an unstrained, ordered cell of eight atoms, and not a random alloy. The insulator was melted and quenched between the faces by the learned potential PET-MAD, with every mass set to 25 u, under restraints that keep the channel whole, its back bonds free of anions, the anions apart and the film unpolarised. Then r²SCAN relaxed it for up to about eight steps at one k-point, with the channel's inner planes held, and lined up the two sides by the potentials at their atoms. The insulator's edges are medians over 6 cells of the glass alone, which PET-MAD quenched and r²SCAN relaxed. They are from PBE0 with 1/ε∞ of exact exchange, in one snapshot of PET-MAD's zero-point and 300 K vibrations. The channel's edges are HSE06's at r²SCAN's lattice, with the valence edge raised as spin–orbit coupling raises r²SCAN's. The code is our DFT code, but for the channel's lattice and spin–orbit shift and the glass's ε∞, which are VASP's.", "check_against_measurements": {"summary": "This method failed its check, against internal photoemission from one group on 12 channels and photoemission from seven groups on silicon. Between channels, a change in the insulator's conduction edge over the channel's valence edge was 0.68 eV off (root mean square), where 0.5 was allowed and predicting no change gives 0.70. A change of insulator was 0.69 eV off for electrons, against 0.64, and 0.87 for holes, against 0.92. Without silica, both were about twice as far off as predicting no change. Against internal photoemission, the conduction edges of insulators other than silica lay 0.5 eV too low on silicon, on average, and 0.5 eV too high on germanium. Barriers for holes were 0.7 eV too high on average, and Al₂O₃'s and HfO₂'s on silicon 0.9 to 2.3 eV too high. Nine of the alloy channels weren't compared, SiGe among them. The channel's gap, which the barrier for electrons subtracts, is unchecked, as are the density, the permittivity and the bonds.", "properties": {}}, "caveats": ["The potential feels no long-range field, and it sets where the ions near the interface end up, and so the interface's dipole. Melting eight pairs again in r²SCAN moved their mean barriers by up to 0.7 eV, and the standard errors leave that out.", "A stack has a gap if r²SCAN gives it over 0.3 eV at its one k-point. The others are averaged in, and the mean is unsound if they are the majority.", "By our own rule, a cell is partly crystallised if its cations' strongest Bragg peak is over half a perfect crystal's. Glassy ones have 0.15 to 0.4 of it, and some lie between.", "The hybrid's gaps of these glasses can miss those of real films by about 2 eV either way. Silica's is 9.9 eV against a measured 8.9 (Afanas'ev and Stesmans, 2000)."], "this_stack": {"electron_barrier_ev": 1.045, "hole_barrier_ev": 2.043, "r2scan_gap_at_one_k_point_ev": 0.439}, "mean_of_all_stacks": {"electron_barrier_ev": 1.662, "hole_barrier_ev": 1.426, "percent_with_a_gap": 50.0}, "partly_crystallised": false, "strongest_bragg_peak_of_the_cations": 0.245, "mean_atom_of_the_channel_faces": {"bonds_to_insulator_anions": 1.875, "bonds_to_insulator_cations": 0.125, "bonds_along_the_face": 0.0, "share_with_under_four_bonds": 0.188}, "largest_force_left_ev_angstrom": 0.028, "quench_ps": 13.8, "structure_from_learned_potential": {"lattice_angstrom": [[11.106, 0.0, 0.0], [0.0, 11.106, 0.0], [0.0, 0.0, 30.992]], "sites_fractional": [["Si", 0.0531, 0.0007, 0.4656], ["Ge", 0.2395, 0.2292, 0.4503], ["Si", 0.0333, 0.5079, 0.4564], ["Ge", 0.2374, 0.7359, 0.4542], ["Si", 0.5372, 0.0115, 0.4491], ["Ge", 0.7315, 0.2518, 0.4423], ["Si", 0.5363, 0.529, 0.4476], ["Ge", 0.7511, 0.741, 0.4566], ["Si", 0.1274, 0.3749, 0.4056], ["Ge", 0.389, 0.1205, 0.4059], ["Si", 0.1258, 0.8772, 0.4073], ["Ge", 0.3829, 0.6302, 0.4064], ["Si", 0.6176, 0.3852, 0.3975], ["Ge", 0.8967, 0.1182, 0.4116], ["Si", 0.6374, 0.868, 0.4045], ["Ge", 0.8876, 0.6202, 0.4088], ["Si", 0.0038, 0.2496, 0.361], ["Ge", 0.2504, 0.001, 0.3609], ["Si", 0.0046, 0.7498, 0.3615], ["Ge", 0.2522, 0.5021, 0.3607], ["Si", 0.5004, 0.2491, 0.3577], ["Ge", 0.7566, 0.0048, 0.3615], ["Si", 0.5054, 0.7528, 0.3597], ["Ge", 0.7562, 0.5068, 0.3586], ["Si", 0.1223, 0.125, 0.3136], ["Ge", 0.3778, 0.375, 0.3136], ["Si", 0.1223, 0.625, 0.3136], ["Ge", 0.3778, 0.875, 0.3136], ["Si", 0.6223, 0.125, 0.3136], ["Ge", 0.8778, 0.375, 0.3136], ["Si", 0.6223, 0.625, 0.3136], ["Ge", 0.8778, 0.875, 0.3136], ["Si", 0.0027, 0.0, 0.2688], ["Ge", 0.2472, 0.25, 0.2688], ["Si", 0.0027, 0.5, 0.2688], ["Ge", 0.2472, 0.75, 0.2688], ["Si", 0.5027, 0.0, 0.2688], ["Ge", 0.7472, 0.25, 0.2688], ["Si", 0.5027, 0.5, 0.2688], ["Ge", 0.7472, 0.75, 0.2688], ["Si", 0.1223, 0.375, 0.224], ["Ge", 0.3778, 0.125, 0.224], ["Si", 0.1223, 0.875, 0.224], ["Ge", 0.3778, 0.625, 0.224], ["Si", 0.6223, 0.375, 0.224], ["Ge", 0.8778, 0.125, 0.224], ["Si", 0.6223, 0.875, 0.224], ["Ge", 0.8778, 0.625, 0.224], ["Si", 0.0027, 0.25, 0.1792], ["Ge", 0.2472, 0.0, 0.1792], ["Si", 0.0027, 0.75, 0.1792], ["Ge", 0.2472, 0.5, 0.1792], ["Si", 0.5027, 0.25, 0.1792], ["Ge", 0.7472, 0.0, 0.1792], ["Si", 0.5027, 0.75, 0.1792], ["Ge", 0.7472, 0.5, 0.1792], ["Si", 0.1223, 0.125, 0.1344], ["Ge", 0.3778, 0.375, 0.1344], ["Si", 0.1223, 0.625, 0.1344], ["Ge", 0.3778, 0.875, 0.1344], ["Si", 0.6223, 0.125, 0.1344], ["Ge", 0.8778, 0.375, 0.1344], ["Si", 0.6223, 0.625, 0.1344], ["Ge", 0.8778, 0.875, 0.1344], ["Si", 0.0066, 0.0034, 0.0896], ["Ge", 0.2532, 0.2424, 0.087], ["Si", 0.0037, 0.5016, 0.0881], ["Ge", 0.2413, 0.7496, 0.0871], ["Si", 0.4966, 0.0044, 0.091], ["Ge", 0.7439, 0.2556, 0.0874], ["Si", 0.4996, 0.4983, 0.0868], ["Ge", 0.7446, 0.7507, 0.0914], ["Si", 0.1307, 0.375, 0.0455], ["Ge", 0.3801, 0.1106, 0.0381], ["Si", 0.1189, 0.8827, 0.041], ["Ge", 0.3703, 0.6216, 0.0428], ["Si", 0.6053, 0.3631, 0.0376], ["Ge", 0.8894, 0.1359, 0.0465], ["Si", 0.6116, 0.8738, 0.0504], ["Ge", 0.8705, 0.6303, 0.0436], ["Si", 0.9958, 0.2754, 0.9997], ["Ge", 0.2764, 0.9595, 0.987], ["Si", 0.9536, 0.7974, 0.002], ["Ge", 0.2641, 0.4769, 0.9943], ["Si", 0.5384, 0.183, 0.99], ["Ge", 0.7456, 0.0055, 0.0122], ["Si", 0.4915, 0.756, 0.002], ["Ge", 0.6899, 0.5487, 0.0065], ["O", 0.4216, 0.5181, 0.883], ["Sc", 0.6947, 0.3786, 0.6234], ["Sc", 0.4616, 0.1473, 0.6045], ["N", 0.0714, 0.6643, 0.5723], ["N", 0.6587, 0.4268, 0.7446], ["Sc", 0.7905, 0.3308, 0.9287], ["Sc", 0.1233, 0.0414, 0.8133], ["Sc", 0.9155, 0.8386, 0.7942], ["O", 0.0313, 0.1603, 0.8551], ["O", 0.3189, 0.2716, 0.5936], ["N", 0.3164, 0.7954, 0.6335], ["O", 0.5998, 0.2285, 0.6443], ["O", 0.5602, 0.7542, 0.8955], ["Sc", 0.5001, 0.1395, 0.7054], ["N", 0.66, 0.0967, 0.9739], ["Sc", 0.1919, 0.1998, 0.7331], ["O", 0.8407, 0.3419, 0.6686], ["Sc", 0.1551, 0.1681, 0.9091], ["Sc", 0.6046, 0.8437, 0.8431], ["N", 0.1704, 0.3904, 0.7471], ["O", 0.2417, 0.1813, 0.7987], ["N", 0.2429, 0.558, 0.8187], ["Sc", 0.711, 0.0594, 0.6426], ["O", 0.8994, 0.3757, 0.9823], ["Sc", 0.9694, 0.2477, 0.6224], ["Sc", 0.3511, 0.4235, 0.7252], ["O", 0.7748, 0.6461, 0.9088], ["N", 0.9359, 0.4644, 0.8109], ["O", 0.0832, 0.7546, 0.7861], ["Sc", 0.6121, 0.1063, 0.9009], ["O", 0.7434, 0.665, 0.7229], ["O", 0.8077, 0.6104, 0.5535], ["Sc", 0.4363, 0.5698, 0.8107], ["N", 0.6058, 0.6679, 0.9778], ["O", 0.9013, 0.4379, 0.9013], ["Sc", 0.8775, 0.0357, 0.8683], ["O", 0.7372, 0.2367, 0.7954], ["O", 0.2874, 0.2899, 0.5029], ["N", 0.0046, 0.9258, 0.509], ["Sc", 0.482, 0.5738, 0.6078], ["O", 0.1031, 0.0304, 0.7487], ["Sc", 0.2514, 0.4211, 0.6218], ["Sc", 0.2711, 0.9746, 0.6363], ["Sc", 0.7261, 0.8462, 0.7151], ["O", 0.2746, 0.9584, 0.8281], ["O", 0.9448, 0.5307, 0.7306], ["O", 0.7009, 0.8682, 0.6508], ["O", 0.6316, 0.5374, 0.6467], ["O", 0.8368, 0.8804, 0.9824], ["O", 0.3784, 0.3861, 0.9711], ["O", 0.4285, 0.5854, 0.7441], ["Sc", 0.5897, 0.5732, 0.7078], ["O", 0.5862, 0.01, 0.5914], ["O", 0.8478, 0.3675, 0.582], ["O", 0.015, 0.91, 0.8559], ["N", 0.0373, 0.1875, 0.5648], ["O", 0.0586, 0.2079, 0.9592], ["Sc", 0.513, 0.8615, 0.6404], ["O", 0.8054, 0.1225, 0.5355], ["Sc", 0.9732, 0.0384, 0.6888], ["O", 0.9344, 0.2663, 0.7481], ["Sc", 0.7637, 0.2772, 0.7235], ["O", 0.3136, 0.0239, 0.5747], ["N", 0.1232, 0.6211, 0.4752], ["Sc", 0.8901, 0.5812, 0.8604], ["O", 0.6255, 0.4009, 0.9211], ["O", 0.7809, 0.1808, 0.8909], ["O", 0.6542, 0.8747, 0.7767], ["N", 0.5106, 0.9601, 0.499], ["Sc", 0.256, 0.772, 0.8149], ["O", 0.8485, 0.0113, 0.8075], ["O", 0.987, 0.4284, 0.4977], ["N", 0.3665, 0.5129, 0.663], ["O", 0.822, 0.6985, 0.8138], ["O", 0.2947, 0.815, 0.7446], ["Sc", 0.4236, 0.3611, 0.5386], ["Sc", 0.9273, 0.023, 0.5634], ["Sc", 0.5973, 0.3494, 0.8075], ["Sc", 0.4658, 0.8696, 0.7551], ["O", 0.5196, 0.7758, 0.7003], ["N", 0.4311, 0.0255, 0.6621], ["Sc", 0.9479, 0.5374, 0.5918], ["Sc", 0.1202, 0.844, 0.7265], ["O", 0.4805, 0.1878, 0.941], ["Sc", 0.2059, 0.1593, 0.5427], ["N", 0.2222, 0.9916, 0.9303], ["O", 0.5795, 0.4498, 0.5727], ["O", 0.5004, 0.9835, 0.8671], ["N", 0.7065, 0.0886, 0.7126], ["N", 0.1705, 0.5219, 0.9499], ["Sc", 0.2544, 0.3593, 0.8172], ["O", 0.7509, 0.3371, 0.4921], ["O", 0.7304, 0.9324, 0.8885], ["O", 0.4988, 0.4481, 0.4896], ["N", 0.8878, 0.0796, 0.6327], ["O", 0.6249, 0.5203, 0.8315], ["N", 0.1249, 0.6872, 0.6895], ["O", 0.3303, 0.5104, 0.5705], ["Sc", 0.4114, 0.8745, 0.5418], ["O", 0.2674, 0.2937, 0.8814], ["O", 0.5237, 0.214, 0.5486], ["N", 0.2569, 0.7569, 0.8828], ["Sc", 0.9451, 0.7592, 0.526], ["Sc", 0.6893, 0.4941, 0.5202], ["O", 0.6323, 0.1281, 0.4615], ["Sc", 0.0855, 0.5495, 0.7778], ["O", 0.8815, 0.654, 0.6352], ["Sc", 0.4055, 0.099, 0.8228], ["O", 0.4183, 0.3845, 0.7929], ["O", 0.0748, 0.2028, 0.6802], ["Sc", 0.3742, 0.8807, 0.9048], ["N", 0.9142, 0.8547, 0.7242], ["Sc", 0.0144, 0.3813, 0.7016], ["Sc", 0.2373, 0.5767, 0.8884], ["O", 0.0105, 0.7422, 0.9583], ["Sc", 0.746, 0.738, 0.5998], ["O", 0.1053, 0.9301, 0.6614], ["Sc", 0.5989, 0.5665, 0.8972], ["O", 0.3536, 0.2476, 0.7095], ["Sc", 0.9131, 0.2851, 0.8115], ["N", 0.648, 0.6131, 0.4701], ["N", 0.302, 0.7683, 0.5082], ["O", 0.0669, 0.4219, 0.6344], ["Sc", 0.7913, 0.5458, 0.7721], ["O", 0.5508, 0.7398, 0.5906], ["Sc", 0.4319, 0.3452, 0.9114], ["Sc", 0.7117, 0.7903, 0.9334], ["N", 0.4035, 0.8514, 0.9717], ["Sc", 0.9064, 0.2821, 0.5267], ["Sc", 0.6859, 0.0613, 0.7766], ["Sc", 0.9971, 0.5481, 0.9451], ["O", 0.0427, 0.636, 0.8864], ["Sc", 0.0971, 0.816, 0.9036], ["Sc", 0.1265, 0.7567, 0.6287], ["N", 0.4915, 0.0584, 0.768], ["O", 0.4519, 0.7629, 0.8114], ["Sc", 0.9283, 0.6772, 0.6953], ["N", 0.15, 0.1133, 0.4778], ["Sc", 0.3244, 0.6864, 0.6918], ["Sc", 0.215, 0.6234, 0.5341], ["O", 0.5231, 0.2238, 0.8546], ["O", 0.8526, 0.8512, 0.5714], ["Sc", 0.6288, 0.0824, 0.5299]]}, "structure_after_r2scan": {"lattice_angstrom": [[11.106, 0.0, 0.0], [0.0, 11.106, 0.0], [0.0, 0.0, 30.992]], "sites_fractional": [["Si", 0.044, 0.0033, 0.4646], ["Ge", 0.2337, 0.2284, 0.4498], ["Si", 0.0322, 0.506, 0.4554], ["Ge", 0.2351, 0.7355, 0.4539], ["Si", 0.5346, 0.0096, 0.4489], ["Ge", 0.726, 0.2508, 0.4427], ["Si", 0.5348, 0.5268, 0.4469], ["Ge", 0.7493, 0.7394, 0.4576], ["Si", 0.126, 0.3743, 0.4041], ["Ge", 0.3858, 0.1198, 0.4057], ["Si", 0.1231, 0.8766, 0.4068], ["Ge", 0.3819, 0.6303, 0.4055], ["Si", 0.6167, 0.3833, 0.3968], ["Ge", 0.8917, 0.1201, 0.4118], ["Si", 0.6374, 0.8661, 0.4042], ["Ge", 0.8867, 0.6196, 0.4075], ["Si", 0.002, 0.2483, 0.361], ["Ge", 0.2484, 0.9996, 0.3607], ["Si", 0.0036, 0.7492, 0.361], ["Ge", 0.2514, 0.502, 0.3602], ["Si", 0.4984, 0.248, 0.3577], ["Ge", 0.7544, 0.0035, 0.3614], ["Si", 0.5053, 0.7535, 0.3596], ["Ge", 0.7554, 0.5056, 0.3587], ["Si", 0.1223, 0.125, 0.3136], ["Ge", 0.3778, 0.375, 0.3136], ["Si", 0.1223, 0.625, 0.3136], ["Ge", 0.3778, 0.875, 0.3136], ["Si", 0.6223, 0.125, 0.3136], ["Ge", 0.8778, 0.375, 0.3136], ["Si", 0.6223, 0.625, 0.3136], ["Ge", 0.8778, 0.875, 0.3136], ["Si", 0.0027, 0.0, 0.2688], ["Ge", 0.2472, 0.25, 0.2688], ["Si", 0.0027, 0.5, 0.2688], ["Ge", 0.2472, 0.75, 0.2688], ["Si", 0.5027, 0.0, 0.2688], ["Ge", 0.7472, 0.25, 0.2688], ["Si", 0.5027, 0.5, 0.2688], ["Ge", 0.7472, 0.75, 0.2688], ["Si", 0.1223, 0.375, 0.224], ["Ge", 0.3778, 0.125, 0.224], ["Si", 0.1223, 0.875, 0.224], ["Ge", 0.3778, 0.625, 0.224], ["Si", 0.6223, 0.375, 0.224], ["Ge", 0.8778, 0.125, 0.224], ["Si", 0.6223, 0.875, 0.224], ["Ge", 0.8778, 0.625, 0.224], ["Si", 0.0027, 0.25, 0.1792], ["Ge", 0.2472, 0.0, 0.1792], ["Si", 0.0027, 0.75, 0.1792], ["Ge", 0.2472, 0.5, 0.1792], ["Si", 0.5027, 0.25, 0.1792], ["Ge", 0.7472, 0.0, 0.1792], ["Si", 0.5027, 0.75, 0.1792], ["Ge", 0.7472, 0.5, 0.1792], ["Si", 0.1223, 0.125, 0.1344], ["Ge", 0.3778, 0.375, 0.1344], ["Si", 0.1223, 0.625, 0.1344], ["Ge", 0.3778, 0.875, 0.1344], ["Si", 0.6223, 0.125, 0.1344], ["Ge", 0.8778, 0.375, 0.1344], ["Si", 0.6223, 0.625, 0.1344], ["Ge", 0.8778, 0.875, 0.1344], ["Si", 0.0048, 0.0055, 0.0896], ["Ge", 0.2517, 0.2438, 0.0871], ["Si", 0.0016, 0.5024, 0.0879], ["Ge", 0.2391, 0.7502, 0.0874], ["Si", 0.4947, 0.0052, 0.0905], ["Ge", 0.7421, 0.2574, 0.0874], ["Si", 0.4962, 0.4994, 0.0867], ["Ge", 0.7409, 0.7535, 0.0909], ["Si", 0.1265, 0.3741, 0.0451], ["Ge", 0.3762, 0.1112, 0.037], ["Si", 0.114, 0.8822, 0.0409], ["Ge", 0.3659, 0.6217, 0.0421], ["Si", 0.6022, 0.363, 0.0368], ["Ge", 0.8857, 0.1356, 0.0459], ["Si", 0.6088, 0.8755, 0.0489], ["Ge", 0.8682, 0.6314, 0.0425], ["Si", 0.9907, 0.2751, 0.9994], ["Ge", 0.2695, 0.9579, 0.9868], ["Si", 0.9477, 0.7988, 0.0012], ["Ge", 0.2569, 0.4758, 0.9939], ["Si", 0.5335, 0.1841, 0.9886], ["Ge", 0.7408, 0.0088, 0.0109], ["Si", 0.4859, 0.7578, 0.002], ["Ge", 0.6812, 0.5546, 0.0079], ["O", 0.4119, 0.5197, 0.8826], ["Sc", 0.6862, 0.3818, 0.6236], ["Sc", 0.4524, 0.1505, 0.6035], ["N", 0.0615, 0.6673, 0.5708], ["N", 0.6479, 0.429, 0.7431], ["Sc", 0.7818, 0.3306, 0.9292], ["Sc", 0.1129, 0.0456, 0.8123], ["Sc", 0.9067, 0.8418, 0.7943], ["O", 0.0231, 0.1612, 0.8553], ["O", 0.3106, 0.2745, 0.5921], ["N", 0.306, 0.7992, 0.6319], ["O", 0.5905, 0.2307, 0.6428], ["O", 0.5455, 0.7598, 0.8959], ["Sc", 0.4882, 0.1416, 0.7049], ["N", 0.6579, 0.1028, 0.972], ["Sc", 0.1818, 0.203, 0.7322], ["O", 0.831, 0.3448, 0.668], ["Sc", 0.1496, 0.1663, 0.9088], ["Sc", 0.594, 0.8468, 0.8431], ["N", 0.1602, 0.394, 0.7464], ["O", 0.2295, 0.1846, 0.7974], ["N", 0.2326, 0.5589, 0.8184], ["Sc", 0.7003, 0.0623, 0.6425], ["O", 0.8951, 0.3764, 0.982], ["Sc", 0.9606, 0.2515, 0.6223], ["Sc", 0.3415, 0.4266, 0.725], ["O", 0.761, 0.6562, 0.9051], ["N", 0.9226, 0.4625, 0.8109], ["O", 0.0739, 0.7577, 0.7852], ["Sc", 0.6046, 0.1099, 0.8988], ["O", 0.7337, 0.668, 0.7219], ["O", 0.7978, 0.614, 0.5537], ["Sc", 0.426, 0.5734, 0.8103], ["N", 0.5994, 0.669, 0.9766], ["O", 0.8876, 0.4443, 0.9026], ["Sc", 0.8698, 0.0373, 0.8683], ["O", 0.7247, 0.2397, 0.7936], ["O", 0.2812, 0.2909, 0.5015], ["N", 0.9941, 0.9281, 0.5077], ["Sc", 0.4731, 0.5768, 0.607], ["O", 0.0925, 0.0329, 0.7474], ["Sc", 0.2427, 0.4235, 0.6208], ["Sc", 0.2604, 0.9781, 0.635], ["Sc", 0.7159, 0.85, 0.7151], ["O", 0.2628, 0.9618, 0.8268], ["O", 0.9363, 0.5343, 0.7308], ["O", 0.6902, 0.8714, 0.6507], ["O", 0.6241, 0.5435, 0.6453], ["O", 0.8326, 0.8822, 0.9807], ["O", 0.3716, 0.3855, 0.9705], ["O", 0.4186, 0.5886, 0.7436], ["Sc", 0.5796, 0.5763, 0.7068], ["O", 0.5763, 0.0117, 0.5905], ["O", 0.8386, 0.3711, 0.581], ["O", 0.0053, 0.9108, 0.8555], ["N", 0.0303, 0.1894, 0.5644], ["O", 0.0505, 0.2083, 0.9579], ["Sc", 0.5019, 0.8647, 0.6403], ["O", 0.7988, 0.1254, 0.5341], ["Sc", 0.9636, 0.0401, 0.6881], ["O", 0.9242, 0.2686, 0.7477], ["Sc", 0.7544, 0.2786, 0.7232], ["O", 0.3059, 0.0271, 0.5736], ["N", 0.126, 0.6162, 0.4725], ["Sc", 0.8822, 0.5836, 0.8607], ["O", 0.6184, 0.4042, 0.9204], ["O", 0.7733, 0.1869, 0.8878], ["O", 0.6445, 0.8777, 0.7769], ["N", 0.5054, 0.9602, 0.4987], ["Sc", 0.2453, 0.7767, 0.8143], ["O", 0.8391, 0.0164, 0.8073], ["O", 0.981, 0.4292, 0.4962], ["N", 0.3588, 0.516, 0.662], ["O", 0.8176, 0.6983, 0.8118], ["O", 0.2849, 0.8182, 0.7436], ["Sc", 0.4161, 0.3635, 0.538], ["Sc", 0.9184, 0.026, 0.5631], ["Sc", 0.586, 0.3539, 0.8067], ["Sc", 0.456, 0.8709, 0.755], ["O", 0.5083, 0.7787, 0.6996], ["N", 0.4209, 0.0284, 0.6608], ["Sc", 0.9395, 0.541, 0.5921], ["Sc", 0.1109, 0.8474, 0.726], ["O", 0.4742, 0.1882, 0.9397], ["Sc", 0.1998, 0.1622, 0.5424], ["N", 0.2136, 0.9891, 0.9299], ["O", 0.5701, 0.4507, 0.5722], ["O", 0.4905, 0.9865, 0.8655], ["N", 0.6946, 0.0891, 0.712], ["N", 0.164, 0.5206, 0.949], ["Sc", 0.2451, 0.3614, 0.8172], ["O", 0.7438, 0.3381, 0.4916], ["O", 0.7192, 0.9365, 0.8872], ["O", 0.4948, 0.4489, 0.489], ["N", 0.8765, 0.0839, 0.6319], ["O", 0.6119, 0.5245, 0.8305], ["N", 0.1159, 0.6909, 0.6885], ["O", 0.3202, 0.5128, 0.5696], ["Sc", 0.4056, 0.8758, 0.5422], ["O", 0.2622, 0.2899, 0.8801], ["O", 0.5152, 0.2158, 0.5474], ["N", 0.2495, 0.7593, 0.8819], ["Sc", 0.9321, 0.7633, 0.5271], ["Sc", 0.6831, 0.4941, 0.521], ["O", 0.6278, 0.1267, 0.4606], ["Sc", 0.0737, 0.5509, 0.7786], ["O", 0.875, 0.6594, 0.6349], ["Sc", 0.394, 0.1027, 0.8224], ["O", 0.4077, 0.3869, 0.792], ["O", 0.0643, 0.206, 0.6793], ["Sc", 0.3703, 0.8785, 0.9048], ["N", 0.9044, 0.8592, 0.7235], ["Sc", 0.0037, 0.3844, 0.7015], ["Sc", 0.2278, 0.5796, 0.8883], ["O", 0.0045, 0.7425, 0.9576], ["Sc", 0.7354, 0.7411, 0.6007], ["O", 0.0945, 0.9326, 0.6598], ["Sc", 0.5877, 0.57, 0.8969], ["O", 0.343, 0.2515, 0.7081], ["Sc", 0.8995, 0.2824, 0.8117], ["N", 0.6471, 0.6098, 0.4686], ["N", 0.2961, 0.77, 0.5079], ["O", 0.0578, 0.425, 0.6335], ["Sc", 0.7819, 0.5482, 0.7718], ["O", 0.5406, 0.7433, 0.5898], ["Sc", 0.4235, 0.347, 0.9113], ["Sc", 0.7009, 0.7952, 0.9334], ["N", 0.3968, 0.8512, 0.9714], ["Sc", 0.899, 0.2839, 0.5264], ["Sc", 0.6737, 0.0644, 0.7765], ["Sc", 0.9909, 0.5483, 0.9456], ["O", 0.0359, 0.6369, 0.886], ["Sc", 0.091, 0.8201, 0.9039], ["Sc", 0.1149, 0.7601, 0.6282], ["N", 0.4796, 0.0609, 0.7671], ["O", 0.4409, 0.7656, 0.8111], ["Sc", 0.9179, 0.6808, 0.6954], ["N", 0.1429, 0.1141, 0.4765], ["Sc", 0.3139, 0.69, 0.6912], ["Sc", 0.2068, 0.6258, 0.5337], ["O", 0.5157, 0.2257, 0.8531], ["O", 0.8419, 0.8555, 0.5717], ["Sc", 0.6216, 0.0834, 0.5304]]}, "definitions": "The barrier for holes is the channel's valence edge less the insulator's, and that for electrons is the insulator's conduction edge less the channel's. By our own rule, the glass's valence edge passes over one filled level for every 20 anions, which in oxides usually puts it 0.2 to 0.7 eV under the highest, and with nitrogen can put it further. Its conduction edge passes over up to as many empty levels that are spread over fewer than ten atoms.", "run_times": ["r²SCAN and HSE06 on the channel's crystal in our DFT code (8 atoms): 40 s on 16 vCPUs (AMD EPYC).", "melt, quench and vibrations of the glass with PET-MAD, 6 runs (106 atoms): 2,208 to 2,354 s each on 4 vCPUs (AMD EPYC).", "r²SCAN relaxation of the glass in our DFT code, 6 runs (106 atoms): 88 to 335 s each on 16 vCPUs (AMD EPYC, Intel Xeon).", "levels of the glass in our DFT code, once with HSE06 and twice with dielectric-dependent PBE0, 6 runs (106 atoms): 229 to 548 s each on 16 vCPUs (AMD EPYC, Intel Xeon).", "melt and quench of the insulator on the channel with PET-MAD, 10 runs (231 atoms): 506 to 1,883 s each on 16 vCPUs (AMD EPYC, Intel Xeon).", "r²SCAN relaxation of the stack in our DFT code, 10 runs (231 atoms): 159 to 809 s each on 16 vCPUs (AMD EPYC, Intel Xeon)."]}